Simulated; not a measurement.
{"formula": "MgAg4Zn3", "space_group": "Pmm2", "property": "relaxed structure and formation energy", "method": {"name": "r²SCAN", "program": "dft", "known_error": "On alloys and other crystals with few anions or none in our tests, it missed measured formation enthalpies by 0.05 eV per atom and volumes by 1.5% on average. Its competing phases and elements may have used any of our builds. Put on one zero, their energies agreed within 0.13 meV per atom in nine of ten, but about one magnetic run in fifty ended in another state."}, "notes": ["A learned potential took the relaxation's first steps, and DFT finished it. No distortion of lower symmetry was looked for, except any that an order of spins or orbitals brings, so the crystal may be unstable against one.", "The hull is built from a list of measured and predicted phases of these elements, in the same method. Most of those were relaxed by a learned potential and then loosely by DFT, which in a few left the potential's cell as it was.", "In our tests the cohesive energies of 22 transition metals missed by 0.4 eV per atom on average, and a compound carries its elements' errors in proportion.", "The states at the Fermi level are averaged over about 0.1 eV.", "A label such as Ag1 counts that element's sites, in the structure's order.", "The formation energy is relative to hcp Mg, fcc Ag and hcp Zn."], "structure": {"cell": {"a": 2.863, "b": 4.332, "c": 10.481}, "sites": [["Mg", "1a", 0, 0, 0], ["Ag", "1a", 0, 0, 0.2645], ["Ag", "1b", 0, 0.5, 0.5924], ["Ag", "1c", 0.5, 0, 0.753], ["Ag", "1d", 0.5, 0.5, 0.107], ["Zn", "1b", 0, 0.5, 0.8468], ["Zn", "1c", 0.5, 0, 0.4975], ["Zn", "1d", 0.5, 0.5, 0.361]], "relaxed_in": "r²SCAN", "before_relaxation": {"source": "a calculated one from the Alexandria database", "space_group": "Pmm2", "cell": {"a": 2.889, "b": 4.366, "c": 10.705}, "sites": [["Mg", "1a", 0, 0, 0], ["Ag", "1a", 0, 0, 0.2631], ["Ag", "1b", 0, 0.5, 0.5934], ["Ag", "1c", 0.5, 0, 0.7548], ["Ag", "1d", 0.5, 0.5, 0.1064], ["Zn", "1b", 0, 0.5, 0.8473], ["Zn", "1c", 0.5, 0, 0.4984], ["Zn", "1d", 0.5, 0.5, 0.3599]]}}, "values": {"formation_energy_eV_per_atom": -0.041, "energy_above_hull_meV_per_atom": 53, "cohesive_energy_eV_per_atom": 2.24, "band_gap_eV": 0.0, "states_at_fermi_level_per_eV_per_atom": 0.26, "unenhanced_sommerfeld_coefficient_mJ_per_K2_per_mol_of_atoms": 0.6, "density_g_per_cm3": 8.33, "volume_Å3_per_atom": 16.25, "magnetic_order": "none", "dimensions_of_bonding": 3, "is_polar": true, "nearest_neighbours_Å": {"Zn–Zn": 2.6, "Ag–Zn": 2.66, "Mg–Zn": 2.7, "Mg–Ag": 2.77}, "neighbours": {"Mg": "2 Zn at 2.70 Å, 7 Ag (1 at 2.77, 4 at 2.83 and 2 at 2.96 Å) and 2 Mg at 2.86 Å", "Ag1": "1 Mg at 2.77 Å, 6 Zn (4 at 2.79 and 2 at 2.83 Å) and 6 Ag (2 at 2.86 and 4 at 3.08 Å)", "Ag2": "7 Zn (1 at 2.67, 4 at 2.78 and 2 at 2.82 Å) and 6 Ag (2 at 2.86 and 4 at 3.09 Å)", "Ag3": "5 Zn (1 at 2.68 and 4 at 2.78 Å), 6 Ag (2 at 2.86 and 4 at 3.09 Å) and 2 Mg at 2.96 Å", "Ag4": "3 Zn (1 at 2.66 and 2 at 3.08 Å), 4 Mg at 2.83 Å and 6 Ag (2 at 2.86 and 4 at 3.08 Å)", "Zn1": "7 Ag (1 at 2.67, 4 at 2.78 and 2 at 3.08 Å), 2 Mg at 2.70 Å and 2 Zn at 2.86 Å", "Zn2 and Zn3": "4 Zn at 2.60 to 2.86 Å and 7 Ag at 2.66 to 2.83 Å"}, "lowest_mixture_of_other_formulas": [{"formula": "Ag6Zn7", "space_group": "R-3m", "share_of_atoms": 0.552, "formation_energy_eV_per_atom": -0.052, "structure_is_from": "Alexandria"}, {"formula": "MgAg3", "space_group": "Cmcm", "share_of_atoms": 0.292, "formation_energy_eV_per_atom": -0.13, "structure_is_by_analogy": true}, {"formula": "Mg2AgZn3", "space_group": "R-3m", "share_of_atoms": 0.156, "formation_energy_eV_per_atom": -0.176, "structure_is_from": "Alexandria"}], "energy_above_that_mixture_meV_per_atom": 53}, "notes_on_the_results": {"notes": ["Another structure of this formula, one from Alexandria in space group P4/mmm, lies 41 meV per atom below the crystal. That structure has a formation energy of −0.082 eV per atom and 16.0 Å³ per atom, and is listed with 8 atoms in its primitive cell. On its own mesh of k-points, that structure's gap is zero in r²SCAN.", "No lower state came from starting with parallel spins."]}, "run_times": {"relaxation_and_ground_state": ["The learned potential PET-MAD, first guess at the structure, which DFT may not use (8 atoms): 14 s on 4 vCPUs (AMD EPYC).", "r²SCAN single point, 5 runs (8 atoms): from 14 s (252 k-points, light settings) to 44 s (648 k-points) on 4 vCPUs (Intel Xeon), summing to 2.1 min.", "r²SCAN relaxation, 2 runs (8 atoms): 10 s (294 k-points, 6 steps) and 24 s (648 k-points, 4 steps) on 16 vCPUs (Intel Xeon).", "r²SCAN single point with band energies (8 atoms, 330 k-points, bands at 315 k-points): 9 s on 16 vCPUs (AMD EPYC).", "Together these used 21 vCPU-minutes."]}}